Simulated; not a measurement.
{"formula": "Sr2IrSi3", "space_group": "Fmmm", "property": "relaxed structure and formation energy", "method": {"name": "r²SCAN", "program": "dft", "known_error": "On alloys and other crystals with few anions or none in our tests, it missed measured formation enthalpies by 0.05 eV per atom and volumes by 1.5% on average. Its competing phases and elements may have used any of our builds. Put on one zero, their energies agreed within 0.13 meV per atom in nine of ten, but about one magnetic run in fifty ended in another state."}, "notes": ["A learned potential took the relaxation's first steps, and DFT finished it. No distortion of lower symmetry was looked for, except any that an order of spins or orbitals brings, so the crystal may be unstable against one.", "The values with spin–orbit coupling rest on a further run, with no atom moved. All the others leave it out.", "The hull is built from a list of measured and predicted phases of these elements, in the same method. Most of those were relaxed by a learned potential and then loosely by DFT, which in a few left the potential's cell as it was.", "In our tests the cohesive energies of 22 transition metals missed by 0.4 eV per atom on average, and a compound carries its elements' errors in proportion.", "The states at the Fermi level are averaged over about 0.1 eV.", "A label such as Sr1 counts that element's sites, in the structure's order.", "The formation energy is relative to fcc Sr (ferromagnetic in r²SCAN, unlike the real metal; the moments lower that metal by about 8 meV per Sr atom), fcc Ir and diamond Si.", "Our list of phases has no other structure of this formula, so none was compared."], "structure": {"cell": {"a": 8.251, "b": 9.47, "c": 14.265}, "sites": [["Sr", "8f", 0.25, 0.25, 0.25], ["Sr", "8h", 0, 0.2453, 0], ["Ir", "8i", 0, 0, 0.1661], ["Si", "8i", 0, 0, 0.3286], ["Si", "16n", 0.2442, 0, 0.0855]], "relaxed_in": "r²SCAN", "before_relaxation": {"source": "a calculated one from the Alexandria database", "space_group": "Fmmm", "cell": {"a": 8.303, "b": 9.428, "c": 14.339}, "sites": [["Sr", "8f", 0.25, 0.25, 0.25], ["Sr", "8h", 0, 0.2451, 0], ["Ir", "8i", 0, 0, 0.1662], ["Si", "8i", 0, 0, 0.3294], ["Si", "16n", 0.2455, 0, 0.0853]]}}, "values": {"formation_energy_eV_per_atom": -0.646, "energy_above_hull_meV_per_atom": 54, "cohesive_energy_eV_per_atom": 4.77, "band_gap_eV": 0.0, "states_at_fermi_level_per_eV_per_atom": 0.38, "unenhanced_sommerfeld_coefficient_mJ_per_K2_per_mol_of_atoms": 0.9, "density_g_per_cm3": 5.38, "volume_Å3_per_atom": 23.22, "magnetic_order": "none", "formation_energy_with_spin_orbit_eV_per_atom": -0.642, "band_gap_with_spin_orbit_eV": 0.0, "states_at_fermi_level_with_spin_orbit_per_eV_per_atom": 0.4, "dimensions_of_bonding": 3, "is_polar": false, "nearest_neighbours_Å": {"Ir–Si": 2.32, "Sr–Si": 3.31}, "neighbours": {"Sr1": "8 Si at 3.33 Å, 4 Ir at 3.36 Å and 6 Sr (4 at 4.12 and 2 at 4.13 Å)", "Sr2": "10 Si (4 at 3.31 and 6 at 3.43 Å), 2 Ir at 3.32 Å and 6 Sr (4 at 4.12 and 2 at 4.13 Å)", "Ir": "3 Si at 2.32 Å and 6 Sr (2 at 3.32 and 4 at 3.36 Å)", "Si1": "1 Ir at 2.32 Å, 2 Si at 2.44 Å and 6 Sr (4 at 3.33 and 2 at 3.43 Å)", "Si2": "1 Ir at 2.32 Å, 2 Si at 2.44 Å and 6 Sr (2 at 3.31, 2 at 3.33 and 2 at 3.43 Å)"}, "lowest_mixture_of_other_formulas": [{"formula": "Sr3IrSi5", "space_group": "P-62m", "share_of_atoms": 0.5, "formation_energy_eV_per_atom": -0.624, "structure_is_from": "our own calculations"}, {"formula": "SrIr2Si2", "space_group": "I4/mmm", "share_of_atoms": 0.278, "formation_energy_eV_per_atom": -0.959, "structure_is_by_analogy": true}, {"formula": "SrSi", "space_group": "Cmcm", "share_of_atoms": 0.222, "formation_energy_eV_per_atom": -0.547, "structure_is_from": "the Materials Project"}], "energy_above_that_mixture_meV_per_atom": 54}, "notes_on_the_results": {"notes": ["The relaxed crystal is itself among the listed phases, one from Alexandria.", "No lower state came from starting with parallel or opposed spins."]}, "run_times": {"relaxation_and_ground_state": ["The learned potential PET-MAD, first guess at the structure, which DFT may not use (12 atoms): 11 s on 4 vCPUs (AMD EPYC).", "r²SCAN single point, 5 runs (12 atoms): from 10 s (128 k-points, light settings) to 25 s (128 k-points, spin-polarised, light settings) on 4 vCPUs (AMD EPYC), summing to 81 s.", "r²SCAN single point, 5 runs: from 11 s (12 atoms, 360 k-points) to 19 s (24 atoms, 64 k-points, spin-polarised, light settings) on 16 vCPUs (AMD EPYC), summing to 69 s.", "r²SCAN relaxation (12 atoms, 144 k-points, 6 steps): 10 s on 16 vCPUs (AMD EPYC).", "r²SCAN single point with band energies (12 atoms, 189 k-points, bands at 136 k-points): 11 s on 16 vCPUs (AMD EPYC).", "r²SCAN single point with density of states (12 atoms, 75 k-points, 600-point k-mesh for the density of states): 11 s on 16 vCPUs (AMD EPYC).", "r²SCAN+SOC single point with density of states (12 atoms, 75 k-points, 600-point k-mesh for the density of states): 27 s on 16 vCPUs (AMD EPYC).", "Together these used 40 vCPU-minutes."]}}